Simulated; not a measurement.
{"formula": "BaPt2Ga4", "space_group": "Immm", "property": "orbital make-up of the electronic states", "method": {"name": "r²SCAN, with Löwdin's projections of the states", "program": "our DFT code", "known_error": "In our tests on 61 crystals, our DFT code and VASP agreed within 0.05 eV on a centre and 1 point on a share nine times in ten, but another choice of orbitals often changes a share by 10 to 60% of itself, and typically moves a centre by 0.1 eV, or by 0.3 for an early metal's d and 0.7 for a metal's p."}, "notes": ["Our DFT code projects the states on free atoms' orbitals, made orthogonal by Löwdin's method, and our own script averages over energy, so counts and shares are approximate.", "A shell's centre is the mean energy of the middle 80% of its filled states, over all its element's atoms, and its marks are the means around their 10% and 90% points. Its count includes its share of the bonds, so a formally empty shell has one too.", "Energies are from the Fermi level, and states are counted down to −12 eV, or −17 for Ba 5p, Ga 4s and Ga 4p. A shell may have gaps between its marks, so its centre is a mean and needn't be a level. Weight in a distant band can pull a mark far out, and the centre too.", "Densities of states are of both spins, and are converged to about 5%, except beside narrow peaks and in dips. Those at the Fermi level are averaged over about 0.1 eV, so beside a steep edge they take in its tail.", "The rest of the states lies in shells that aren't named, such as most elements' outer s, or in no orbital, as between the atoms. Most metals' empty p shells aren't projected on, so their neighbours' counts and shares take in part of that weight.", "The empty d shell of Ba is projected on for the shares, and not for the counts.", "The d shell of Ba is wide enough to take in part of the neighbours' states, so its weight at the Fermi level can be too high.", "These states are calculated without spin–orbit coupling, which would split Ba 5p and Pt 5d."], "caution": "The crystal's structure or ground state is in some doubt; see the notes after the results.", "values": {"filled_shells": {"Ba 5p": {"electrons_per_atom": 5.9, "centre_eV": -13.21, "lower_mark_eV": -13.4, "upper_mark_eV": -10.8}, "Pt 5d": {"electrons_per_atom": 9.0, "centre_eV": -3.32, "lower_mark_eV": -5.0, "upper_mark_eV": -1.9}, "Ga 4s": {"electrons_per_atom": 1.2, "centre_eV": -6.49, "lower_mark_eV": -9.5, "upper_mark_eV": -1.9}, "Ga 4p": {"electrons_per_atom": 2.2, "centre_eV": -3.38, "lower_mark_eV": -8.7, "upper_mark_eV": -0.5}}, "states_at_the_fermi_level_per_eV_per_atom": 0.33, "mean_states_per_eV_per_atom_in_ranges_from_the_fermi_level": {"−1.5 to 0 eV": 0.45, "−0.3 to 0 eV": 0.35, "0 to 0.3 eV": 0.34, "0 to 1.5 eV": 0.28}, "shares_at_the_fermi_level_percent": {"Ga 4p": 52, "Pt 5d": 21, "Ba 5d": 13, "Ga 4s": 6, "the rest": 8}, "states_at_the_fermi_level_per_eV_per_atom_of_its_element": {"Ba 5d": 0.3, "Pt 5d": 0.25, "Ga 4s": 0.038, "Ga 4p": 0.3}}, "structure": {"cell": {"a": 4.44, "b": 6.908, "c": 8.781}, "sites": [["Ba", "2a", 0, 0, 0], ["Pt", "4j", 0.5, 0, 0.3245], ["Ga", "8l", 0, 0.1977, 0.3521]], "relaxed_in": "r²SCAN", "starting_structure": "a calculated one from the Alexandria database"}, "ground_state": {"method": "r²SCAN", "program": "our DFT code", "energy_above_hull_meV_per_atom": 15, "magnetic_order": "none"}, "notes_on_the_results": {"notes": ["Within 1.5 eV of the Fermi level the density of states, per eV and atom and averaged over about 0.1 eV, is highest (0.51) at −1.25 eV. Within 1.5 eV of the Fermi level it is lowest (0.22) at the upper end of that range.", "The remaining notes are on the crystal's structure and ground state.", "The crystal lies 15 meV per atom above another structure of this formula, one built by analogy with a form of NdPt₂Ga₄, in space group Pnma."]}, "run_times": {"this_property": ["Our DFT code, r²SCAN single point with density of states, 2 runs (7 atoms, 10×10×10 k-mesh, 18×18×18 k-mesh for the density of states): 32 to 36 s each on 16 vCPUs (AMD EPYC).", "Of these, the runs added for the analysis of the shells (methods run: r²SCAN) used 9.6 vCPU-minutes.", "Of these, the runs added for the analysis of the Fermi level (methods run: r²SCAN) used 8.5 vCPU-minutes.", "A calculation may also rest on runs that weren't added for it."]}}